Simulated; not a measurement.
{"formula": "LaB4", "space_group": "P4/mbm", "property": "relaxed structure and ground state", "method": {"name": "r²SCANh", "program": "dft", "in_general": "The crystal is relaxed with density functional theory in a plane-wave PAW code, using r²SCANh, a hybrid of r²SCAN with a tenth of exact exchange, with spin. DFT starts from a learned potential's guess (PET-MAD or PET-OMat) where that lies near the starting structure, and from the starting structure too where the guess goes far. A few collinear magnetic orders are tried wherever a moment survives, and the relaxation keeps the starting symmetry unless such an order lowers it. All this is at 0 K, for perfectly ordered crystals, without zero-point energy, spin–orbit coupling, a Hubbard U or long-range dispersion forces. Here r²SCAN relaxes each crystal first and searches its magnetic orders. r²SCANh then relaxes it again on a coarser k-mesh, and its energy is corrected to the usual mesh by the change that r²SCAN shows between the two. That leaves an error of about 2 meV per atom in an insulator, and up to 20 in a metal. Where both functionals give a crystal no moments and a gap of over 0.15 eV, and r²SCAN shows that the coarser mesh displaces its structure, that is corrected in the same way."}, "notes": ["r²SCANh began from r²SCAN's result, and ran on a coarser k-mesh. Its energy is corrected to the usual mesh by the change that r²SCAN shows between the two, which in a metal leaves it uncertain by 5 to 20 meV per atom."], "caution": "Some of these results are doubtful; see the notes after them.", "values": {"volume_Å3_per_atom": 11.19, "density_g_per_cm3": 5.4, "formation_energy_eV_per_atom": -0.635, "magnetic_order": "none"}, "structure": {"cell": {"a": 7.314, "c": 4.185}, "sites": [["La", "4g", 0.1827, 0.6827, 0], ["B", "4e", 0, 0, 0.2073], ["B", "4h", 0.4111, 0.9111, 0.5], ["B", "8j", 0.0391, 0.1725, 0.5]], "relaxed_in": "r²SCANh", "starting_structure": "a measured one from the Crystallography Open Database", "before_relaxation": {"space_group": "P4/mbm", "cell": {"a": 7.324, "c": 4.181}, "sites": [["La", "4g", 0.1834, 0.6834, 0], ["B", "4e", 0, 0, 0.2088], ["B", "4h", 0.4116, 0.9116, 0.5], ["B", "8j", 0.0394, 0.1743, 0.5]]}}, "measured": ["Measured at an unlisted temperature: a = 7.324 Å and c = 4.181 Å (Kato et al., Acta Crystallographica B, 1974; COD 2105437). The relaxed volume is 0.2% smaller. In the measured cell, the relaxed fractional coordinates put every atom within 0.02 Å of its measured place."], "notes_on_the_results": {"notes": ["Relaxed LaB₄: space group P4/mbm, 20 atoms in the primitive cell, 11.19 Å³ per atom, 5.40 g/cm³", "Neighbours: La has 18 B at 2.82 to 3.16 Å and 5 La (1 at 3.78 and 4 at 3.79 Å). B1 has 5 B (1 at 1.74 and 4 at 1.78 Å) and 4 La at 2.82 Å. B2 has 3 B (2 at 1.78 and 1 at 1.84 Å) and 6 La (4 at 2.97 and 2 at 3.16 Å). B3 has 5 B (3 at 1.78 and 2 at 1.83 Å) and 4 La (2 at 2.85 and 2 at 2.92 Å).", "Formation energy: −0.635 eV per atom, from double hcp La (space group P6_3/mmc) and α-rhombohedral B (space group R-3m).", "Magnetism: no moments.", "r²SCAN had relaxed the crystal to 11.23 Å³ per atom.", "Band gap (r²SCANh): not settled. The run ends with no gap, but an unscreened hybrid keeps a slight overlap of bands that its start had, so a gap of a few tenths of an eV isn't ruled out."]}, "run_times": {"this_calculation": ["r²SCAN single point, 4 runs (20 atoms): from 7 s (160 k-points, light settings) to 11 s (54 k-points, spin-polarised) on 4 vCPUs (AMD EPYC), summing to 35 s.", "r²SCAN single point, 2 runs (20 atoms, 384 k-points): 5 to 6 s each on 16 vCPUs (AMD EPYC).", "r²SCAN relaxation (20 atoms, 160 k-points, 6 steps): 6 s on 16 vCPUs (AMD EPYC).", "r²SCANh relaxation (20 atoms, 54 k-points, 5 steps): 3.5 min on 16 vCPUs (AMD EPYC).", "Together these used 63 vCPU-minutes."]}}